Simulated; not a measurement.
{"material": "amorphous SiO₂/largely crystalline HfO₂ with an oxide layer of 75% Sn and 25% Lu", "family": "dipole layers between amorphous silica and largely crystalline hafnia", "design": {"dopant": "Lu", "codopant": "Sn", "share": 75}, "added_cations_1e14_per_cm2": {"Lu": 1.81, "Sn": 5.44}, "method": "Learned potentials made this structure. NEP89 quenched the two films, and PET-MAD relaxed them, and then, with every mass set to 25 u, melted the middle of the stack at 5000 K, held it at 3200 K for 4.5 ps, cooled it to 1400 K in 9 ps and then to 100 K, and relaxed it. r²SCAN at 500 eV (PAW, Γ point, dipole correction) then relaxed it for up to 12 steps, towards 0.12 eV/Å. Atoms tagged 0 stayed where the potentials put them, and those tagged 2 moved as one body. The undoped stacks' and crystalline oxides' values were calculated beforehand in the DFT code, with the same PAW files. A threshold shift is the vacuum step of a blank, which is the same stack with a layer of HfO₂, less this stack's.", "check_against_measurements": "This method missed its check: for six elements, differences between mean shifts were 0.32 V off, where 0.25 was allowed and predicting no change gives 0.44. That supports a large change's direction, and not its size. The other quantities are unchecked. No measured shift was compared for Lu. No measured shift was compared for Sn.", "limits": "There is no silicon channel, gate metal or fixed charge, and the layer was put at the interface by hand. The potentials have no explicit long-range electrostatics. PET-MAD's energies favour large dipoles more than r²SCAN's do, so it probably exaggerates differences between layers. The slab's free faces can set its gap. The melt's height is fixed by an assumed volume for each oxide, which the added thickness mostly repeats.", "note": "This is one small glass. Its step scatters from glass to glass by 0.6 to 1.2 V, depending on the layer, so only the mean of many is a prediction. A state's shares are as the DFT code divides it among the atoms, and another division would give other shares.", "zero_of_the_shifts": "The blank only adds HfO₂ to HfO₂, which should shift nothing, yet its vacuum step lies 0.26 ± 0.05 V from that of the stack with no layer, for an unknown cause. So the zero of these shifts is unsure by about that much, and those from the blank were mostly more negative than the measured ones. This layer's mean shift is negative from the blank and positive from the stack with no layer, so the calculation doesn't show which way it moves a threshold.", "threshold_shift_of_all_cells_V": {"mean": -0.09, "standard_error": 0.071, "cells": 122, "mean_from_the_stack_with_no_layer": 0.162}, "r2SCAN": {"vacuum_step_hafnia_less_silica_eV": -1.866, "slab_gap_eV": 3.105, "highest_filled_state_shares": {"Si": 0.01, "O": 0.91, "Hf": 0.0, "Sn": 0.01, "Lu": 0.06}, "lowest_empty_state_shares": {"Si": 0.02, "O": 0.59, "Hf": 0.04, "Sn": 0.33, "Lu": 0.01}, "threshold_shift_V": 0.904, "largest_force_left_eV_per_angstrom": 1.011, "dopants": {"Lu": {"effective_coordination_number": 5.14, "oxygen_bond_angstrom": 2.191, "share_of_its_oxygens_on_Si": 0.18, "share_of_its_oxygens_on_Hf": 0.55}, "Sn": {"effective_coordination_number": 4.61, "oxygen_bond_angstrom": 2.022, "share_of_its_oxygens_on_Si": 0.3, "share_of_its_oxygens_on_Hf": 0.48}}, "Si_O_Si_bridges": 44, "oxygens_on_one_Si": 8, "O_O_bonds": 0}, "structure_from_the_learned_potentials": {"cell_angstrom": [10.5, 10.5, 29.0], "elements": "Si O Si O O Si Si O Si O O O O Si O Si O O O O Si O Si O O Si Si Si O O O O Si O O Si O O O Si O O O Si O Si O O O O O O O Si Si O O O O O O O Si Si Si O Si O O Si O O Hf Hf Hf Hf Hf O O O Hf Hf O Hf Hf O O O O O O Hf O O O O O O Hf Hf O Hf O O O O O O Hf O O O Hf O Hf O Hf Hf O O O O O Hf O Hf O O O O O Hf Hf O Hf Hf O O O O O O O O Sn O O Lu Sn O Sn Sn O O O O Lu O O O O Sn O O O O Sn", "tags": "11110010100100000000010111100001010100101010001010110011000111111111001122212222211122112112121211111212111212122212112122121212122112212111212211111111111111111111111", "positions_angstrom": [[7.05, 4.749, 8.976], [6.004, 2.047, 11.552], [9.513, 3.302, 12.93], [4.109, 7.829, 19.87], [0.617, 8.298, 5.644], [5.634, 7.336, 8.325], [4.985, 3.002, 10.699], [6.863, 6.361, 8.775], [7.493, 7.682, 12.441], [8.092, 10.269, 7.721], [0.619, 5.64, 5.78], [4.714, 7.816, 9.57], [3.835, 1.949, 5.154], [0.667, 4.243, 6.61], [4.625, 6.351, 7.499], [8.202, 0.136, 6.126], [4.425, 3.103, 7.396], [7.179, 9.641, 5.314], [0.771, 4.534, 8.209], [8.822, 2.155, 8.355], [4.677, 1.736, 8.234], [5.789, 4.08, 9.768], [8.435, 2.931, 6.988], [2.284, 8.904, 9.651], [6.651, 9.645, 18.32], [4.349, 7.926, 13.03], [0.855, 1.276, 11.664], [1.352, 7.004, 6.24], [7.817, 1.752, 6.003], [5.42, 7.312, 5.153], [9.778, 3.491, 6.288], [10.124, 9.192, 10.032], [3.579, 0.453, 5.797], [5.378, 2.581, 13.976], [2.006, 3.444, 6.178], [3.201, 7.674, 10.179], [9.753, 10.49, 5.646], [1.272, 7.04, 7.874], [3.34, 7.863, 11.774], [5.799, 8.831, 5.719], [2.18, 1.43, 12.631], [2.869, 7.014, 5.692], [0.004, 2.659, 11.787], [7.788, 0.97, 8.769], [6.238, 1.427, 8.558], [0.658, 9.84, 6.142], [8.349, 4.517, 9.901], [2.009, 0.063, 5.588], [10.399, 6.084, 10.163], [0.725, 9.852, 7.751], [8.188, 0.473, 10.264], [7.938, 7.043, 13.82], [3.978, 0.544, 7.375], [3.627, 3.347, 6.0], [9.17, 9.962, 11.118], [1.216, 0.772, 10.129], [5.976, 8.555, 7.312], [4.214, 4.76, 5.401], [7.401, 4.099, 7.511], [2.845, 7.852, 16.308], [7.969, 6.704, 11.229], [4.098, 2.036, 9.716], [9.054, 5.548, 10.93], [1.084, 5.926, 9.06], [6.568, 1.851, 13.075], [7.872, 0.352, 16.212], [0.981, 9.815, 9.363], [9.334, 4.808, 12.345], [4.566, 9.791, 5.236], [4.319, 6.324, 5.896], [8.04, 2.578, 13.136], [2.48, 6.228, 9.872], [6.906, 4.463, 22.315], [9.493, 2.71, 23.414], [4.242, 9.712, 23.407], [2.531, 4.508, 18.499], [9.495, 9.71, 23.411], [8.346, 0.964, 23.839], [5.496, 6.211, 21.831], [2.775, 6.212, 22.026], [1.659, 4.463, 22.318], [5.317, 6.184, 19.671], [6.419, 2.854, 18.107], [10.455, 2.683, 19.685], [9.492, 6.209, 23.413], [5.537, 4.466, 23.79], [9.366, 4.401, 19.977], [1.408, 4.378, 20.174], [0.286, 7.965, 23.78], [1.374, 6.219, 18.281], [1.401, 1.063, 19.874], [1.659, 7.964, 22.31], [2.632, 0.618, 16.121], [8.345, 4.463, 23.842], [5.878, 7.997, 12.494], [0.286, 4.458, 23.788], [3.956, 9.286, 13.948], [1.341, 9.567, 18.118], [10.475, 6.227, 19.755], [2.752, 0.752, 18.104], [3.86, 9.577, 18.159], [6.908, 7.958, 22.312], [3.904, 6.092, 17.868], [2.772, 2.715, 22.03], [6.612, 1.026, 20.131], [9.408, 8.032, 19.984], [6.626, 4.488, 20.152], [0.248, 2.705, 21.832], [5.151, 2.718, 19.685], [8.027, 6.209, 22.02], [6.629, 7.898, 20.189], [5.493, 2.721, 21.831], [6.909, 0.963, 22.312], [2.772, 9.714, 22.018], [7.989, 7.976, 18.526], [5.535, 0.964, 23.779], [7.81, 0.91, 18.483], [5.217, 9.658, 19.706], [8.346, 7.956, 23.839], [10.467, 1.097, 16.451], [8.021, 2.715, 22.025], [3.096, 7.967, 23.837], [8.61, 8.07, 16.504], [4.243, 2.714, 23.416], [6.663, 6.271, 18.129], [1.656, 0.963, 22.312], [1.404, 7.99, 20.182], [3.096, 0.961, 23.838], [0.481, 9.089, 14.917], [0.244, 9.714, 21.826], [5.536, 7.963, 23.783], [2.614, 7.919, 18.458], [7.934, 4.485, 18.493], [3.095, 4.466, 23.847], [4.244, 6.214, 23.416], [0.076, 9.77, 19.721], [5.495, 9.709, 21.823], [5.937, 8.114, 15.801], [3.137, 3.542, 15.15], [9.318, 0.97, 19.986], [0.251, 6.208, 21.833], [4.078, 4.496, 19.877], [0.286, 0.958, 23.786], [8.018, 9.71, 22.03], [3.378, 2.868, 13.374], [9.076, 6.198, 18.324], [5.222, 0.95, 16.43], [5.022, 3.033, 16.154], [2.378, 9.458, 15.184], [10.296, 3.311, 14.35], [4.472, 6.68, 15.894], [6.15, 10.091, 15.443], [3.955, 3.739, 11.716], [10.228, 0.186, 12.144], [9.182, 9.808, 18.212], [4.037, 6.645, 13.963], [7.661, 6.323, 15.674], [3.626, 2.794, 17.992], [4.13, 0.958, 19.739], [8.954, 2.63, 18.174], [5.74, 5.165, 15.82], [9.995, 2.99, 16.291], [6.622, 0.329, 13.633], [0.903, 3.336, 17.823], [8.248, 9.063, 12.053], [8.563, 4.426, 16.409], [9.616, 9.813, 16.154]]}, "structure_after_r2SCAN": {"cell_angstrom": [10.5, 10.5, 29.0], "elements": "Si O Si O O Si Si O Si O O O O Si O Si O O O O Si O Si O O Si Si Si O O O O Si O O Si O O O Si O O O Si O Si O O O O O O O Si Si O O O O O O O Si Si Si O Si O O Si O O Hf Hf Hf Hf Hf O O O Hf Hf O Hf Hf O O O O O O Hf O O O O O O Hf Hf O Hf O O O O O O Hf O O O Hf O Hf O Hf Hf O O O O O Hf O Hf O O O O O Hf Hf O Hf Hf O O O O O O O O Sn O O Lu Sn O Sn Sn O O O O Lu O O O O Sn O O O O Sn", "tags": "11110010100100000000010111100001010100101010001010110011000111111111001122212222211122112112121211111212111212122212112122121212122112212111212211111111111111111111111", "positions_angstrom": [[7.052, 4.751, 8.981], [6.207, 2.09, 11.546], [9.82, 3.555, 12.746], [4.658, 8.72, 19.605], [0.617, 8.298, 5.644], [5.634, 7.336, 8.325], [5.052, 2.954, 10.753], [6.863, 6.361, 8.775], [7.574, 7.841, 12.249], [8.092, 10.269, 7.721], [0.619, 5.64, 5.78], [4.708, 7.856, 9.526], [3.835, 1.949, 5.154], [0.667, 4.243, 6.61], [4.625, 6.351, 7.499], [8.202, 0.136, 6.126], [4.425, 3.103, 7.396], [7.179, 9.641, 5.314], [0.771, 4.534, 8.209], [8.822, 2.155, 8.355], [4.677, 1.736, 8.234], [5.811, 4.085, 9.818], [8.435, 2.931, 6.988], [2.273, 8.851, 9.606], [7.216, 10.545, 17.947], [4.487, 8.107, 12.714], [1.016, 1.356, 11.626], [1.352, 7.004, 6.24], [7.817, 1.752, 6.003], [5.42, 7.312, 5.153], [9.778, 3.491, 6.288], [10.182, 9.292, 10.059], [3.579, 0.453, 5.797], [5.829, 2.956, 13.927], [2.006, 3.444, 6.178], [3.201, 7.618, 10.078], [9.753, 10.49, 5.646], [1.272, 7.04, 7.874], [3.35, 7.735, 11.667], [5.799, 8.831, 5.719], [2.246, 1.316, 12.751], [2.869, 7.014, 5.692], [0.353, 2.847, 11.681], [7.788, 0.97, 8.769], [6.238, 1.427, 8.558], [0.658, 9.84, 6.142], [8.388, 4.594, 9.875], [2.009, 0.063, 5.588], [10.462, 6.218, 10.064], [0.725, 9.852, 7.751], [8.201, 0.531, 10.258], [7.987, 7.175, 13.618], [3.978, 0.544, 7.375], [3.627, 3.347, 6.0], [9.239, 10.105, 11.103], [1.365, 0.785, 10.115], [5.976, 8.555, 7.312], [4.214, 4.76, 5.401], [7.401, 4.099, 7.511], [3.242, 8.697, 15.974], [8.068, 6.894, 11.044], [4.156, 2.011, 9.747], [9.114, 5.711, 10.789], [1.135, 5.916, 9.015], [6.905, 2.092, 13.028], [8.402, 1.444, 16.082], [1.035, 9.839, 9.346], [9.522, 5.025, 12.188], [4.566, 9.791, 5.236], [4.319, 6.324, 5.896], [8.402, 2.763, 12.959], [2.564, 6.135, 9.778], [7.46, 5.364, 22.022], [10.047, 3.61, 23.12], [4.797, 10.613, 23.113], [3.1, 5.363, 18.203], [10.049, 10.61, 23.118], [8.9, 1.864, 23.546], [6.051, 7.111, 21.537], [3.329, 7.112, 21.733], [2.213, 5.364, 22.024], [5.851, 7.05, 19.396], [7.054, 3.674, 17.886], [11.094, 3.557, 19.444], [10.046, 7.109, 23.12], [6.091, 5.366, 23.497], [9.963, 5.338, 19.677], [2.008, 5.243, 19.886], [0.841, 8.865, 23.486], [1.958, 7.098, 18.009], [1.912, 1.972, 19.806], [2.214, 8.864, 22.016], [3.361, 1.262, 15.224], [8.899, 5.364, 23.548], [5.98, 8.155, 12.116], [0.84, 5.359, 23.494], [4.11, 9.618, 13.279], [2.121, 10.623, 17.824], [11.046, 7.147, 19.442], [3.732, 1.543, 17.316], [4.618, 10.267, 17.671], [7.462, 8.858, 22.018], [4.439, 7.003, 17.645], [3.326, 3.615, 21.736], [7.14, 1.856, 19.863], [10.007, 8.926, 19.706], [7.19, 5.378, 19.874], [0.802, 3.606, 21.538], [5.692, 3.541, 19.385], [8.581, 7.109, 21.726], [7.216, 8.85, 19.879], [6.048, 3.621, 21.537], [7.464, 1.863, 22.018], [3.326, 10.614, 21.725], [8.593, 8.863, 18.29], [6.09, 1.865, 23.485], [8.422, 1.855, 18.279], [5.76, 10.504, 19.409], [8.9, 8.856, 23.546], [11.174, 1.909, 16.221], [8.576, 3.615, 21.732], [3.65, 8.867, 23.543], [8.796, 9.175, 16.149], [4.797, 3.615, 23.123], [7.26, 7.147, 17.919], [2.211, 1.863, 22.019], [1.981, 8.927, 19.852], [3.65, 1.862, 23.544], [0.741, 9.737, 14.692], [0.799, 10.614, 21.533], [6.091, 8.864, 23.489], [3.174, 8.836, 18.131], [8.528, 5.367, 18.257], [3.65, 5.366, 23.554], [4.798, 7.114, 23.122], [0.765, 10.734, 19.426], [6.049, 10.609, 21.53], [6.322, 8.811, 15.616], [3.591, 3.974, 15.152], [9.879, 1.851, 19.725], [0.806, 7.108, 21.539], [4.659, 5.352, 19.578], [0.84, 1.858, 23.492], [8.573, 10.61, 21.736], [3.6, 2.75, 13.662], [9.679, 7.14, 17.933], [5.619, 1.734, 16.394], [5.633, 3.881, 15.858], [2.664, 10.038, 14.519], [10.645, 3.716, 14.128], [4.886, 7.447, 15.676], [6.775, 10.748, 15.674], [4.004, 3.514, 11.867], [10.259, 0.417, 12.095], [9.824, 10.664, 17.938], [4.314, 6.994, 13.876], [8.068, 7.113, 15.573], [4.253, 3.653, 17.717], [4.676, 1.746, 19.287], [9.591, 3.513, 17.947], [6.196, 5.944, 15.756], [10.555, 3.793, 16.084], [6.994, 0.646, 13.759], [1.488, 4.213, 17.547], [8.36, 9.224, 12.077], [9.094, 5.226, 16.18], [10.067, 10.782, 15.873]]}, "run_times": ["melt and quench of 2 cells with the learned potential PET-MAD, 64 runs (167 atoms): 2,305 to 6,877 s each on 4 vCPUs (AMD EPYC, Intel Xeon).", "r²SCAN relaxation, 128 runs (167 atoms): 154 to 1,148 s each on 16 vCPUs (AMD EPYC, Intel Xeon).", "HSE06 single point, 4 runs (167 atoms): 559 to 958 s each on 16 vCPUs (AMD EPYC, Intel Xeon)."]}